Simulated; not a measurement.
{"formula": "Ca4As2Te", "space_group": "Fd-3m", "property": "lattice thermal conductivity", "of": {"temperature_K": 300}, "method": {"name": "the phonons' Boltzmann equation with three-phonon, four-phonon and isotope scattering, and wave-like tunnelling between branches, on forces from r²SCAN+rVV10", "program": "The DFT code, phono3py 4.13 and FourPhonon 1.3, with our own scripts for the force constants", "known_error": "In our test of r²SCAN near 300 K on 44 crystals that are bonded in three dimensions, it lay typically 13% above single crystals' measured values and 50% above polycrystals', and one in ten was off by a factor of 2."}, "notes": ["The crystal is taken as perfectly ordered, and any mixing of its elements on one kind of site, as in a solid solution, would usually lower the conductivity, and greatly if their masses differ widely.", "The conductivity is a mean over directions, for the perfect lattice as it is at 0 K, whether or not that survives to this temperature.", "The force constants were fitted to the forces in 44 randomly displaced supercells, with Born charges found by perturbation theory with r²SCAN.", "The strongest bonds set the cubic forces' share, which says little of a loosely held atom.", "The carriers' medians are weighted by the heat that each mode carries, and that of the free path needn't be the product of the other two. These medians follow whichever modes still carry the heat, so more scattering can raise them.", "Branches are counted from the lowest at each wavevector.", "The phonons' mesh has 729 wavevectors, and a listed mode's share of the heat is that of all its equivalent wavevectors together. The modes nearest Γ also stand for the longer waves that the mesh misses, so their shares, and those of the lowest frequencies, depend on the mesh.", "Tunnelling between branches is in the conductivity, and is left out of the shares of the heat and of the medians.", "Wavevectors q are in the reciprocal axes of the conventional cell.", "The values leave out spin–orbit coupling.", "The remaining notes are on the crystal's structure and ground state.", "The gap in r²SCAN+rVV10 is typically 20 to 30% too narrow, by our tests."], "caution": "The crystal's structure or ground state is in some doubt; see the notes after the results.", "values": {"conductivity_W_per_m_K": 3.1, "isotopically_pure_conductivity_W_per_m_K": 3.2, "conductivity_in_100_nm_grains_W_per_m_K": 2.2, "frequency_below_which_heat_is_carried_in_100_nm_grains_cm-1": {"50%": 62, "90%": 118}, "percent_of_heat_by_the_lowest_three_branches_in_100_nm_grains": 43, "lattice_thermal_diffusivity_mm2_per_s": 2.7, "isochoric_heat_capacity_MJ_per_m3_K": 1.14, "heat_carriers": {"median_free_path_nm": 26, "median_speed_km_per_s": 1.9, "median_lifetime_ps": 13, "percent_of_heat_capacity_that_carries_half_the_heat": 2.1}, "frequency_below_which_heat_is_carried_cm-1": {"50%": 38, "90%": 105}, "percent_of_heat_by_frequency_cm-1": {"0 to 20": 17, "20 to 40": 36, "40 to 60": 9, "60 to 80": 10, "80 to 100": 16, "100 to 120": 5, "120 to 140": 1, "over 140": 5}, "percent_of_heat_by_branch": {"1": 15, "2": 21, "3": 22, "4": 1, "5": 4, "6": 2, "7 to 42": 34}, "modes_that_carry_the_most_heat": [{"branch": 3, "at": "q = (1/9, 1/9, 1/9)", "equivalent_wavevectors": 8, "frequency_cm-1": 22, "speed_km_per_s": 4.2, "lifetime_ps": 82, "percent_of_heat": 8.3}, {"branch": 3, "at": "q = (1/3, 1/9, 1/9)", "equivalent_wavevectors": 24, "frequency_cm-1": 38, "speed_km_per_s": 3.6, "lifetime_ps": 22, "percent_of_heat": 3.6}, {"branch": 3, "at": "q = (2/9, 0, 0)", "equivalent_wavevectors": 6, "frequency_cm-1": 22, "speed_km_per_s": 3.7, "lifetime_ps": 54, "percent_of_heat": 3.0}, {"branch": 3, "at": "q = (2/9, 2/9, 0)", "equivalent_wavevectors": 12, "frequency_cm-1": 34, "speed_km_per_s": 3.7, "lifetime_ps": 30, "percent_of_heat": 2.9}, {"branch": 2, "at": "q = (2/9, 2/9, 0)", "equivalent_wavevectors": 12, "frequency_cm-1": 18, "speed_km_per_s": 2.1, "lifetime_ps": 86, "percent_of_heat": 2.6}, {"branch": 1, "at": "q = (1/3, 1/9, 1/9)", "equivalent_wavevectors": 24, "frequency_cm-1": 18, "speed_km_per_s": 2.1, "lifetime_ps": 42, "percent_of_heat": 2.4}, {"branch": 2, "at": "q = (1/3, 1/9, 1/9)", "equivalent_wavevectors": 24, "frequency_cm-1": 19, "speed_km_per_s": 1.8, "lifetime_ps": 55, "percent_of_heat": 2.3}, {"branch": 1, "at": "q = (2/9, 0, 0)", "equivalent_wavevectors": 6, "frequency_cm-1": 13, "speed_km_per_s": 2.1, "lifetime_ps": 120, "percent_of_heat": 2.2}], "heat_capacity_weighted_anharmonic_linewidth_percent_of_frequency": 1.3, "cubic_forces_at_classical_thermal_displacements_percent_of_harmonic": 21, "four_phonon_percent_of_heat_carrying_phonons_scattering": 5, "tunnelling_percent_of_conductivity": 7}, "structure": {"origin_choice": 2, "cell": {"a": 12.483}, "sites": [["Ca", "32e", 0.2323, 0.2323, 0.2323], ["As", "16c", 0, 0, 0], ["Te", "8b", 0.375, 0.375, 0.375]], "relaxed_in": "r²SCAN+rVV10", "starting_structure": "a calculated one from the Alexandria database"}, "ground_state": {"method": "r²SCAN+rVV10", "program": "dft", "energy_above_hull_meV_per_atom": 107, "magnetic_order": "none"}, "notes_on_the_results": {"notes": ["The conductivity would be 5% higher without four-phonon scattering, and 3% lower in the relaxation-time approximation.", "Our own correction for the longest sound waves, which phono3py's mesh samples poorly, gives 9% of the conductivity.", "The grains' walls are taken to scatter every phonon. The conductivity in grains includes 0.20 W/(m K) of tunnelling, which was calculated again with the walls' scattering added to the modes' widths.", "Tunnelling isn't calculated again for the mean values without four-phonon scattering and with one isotope of each element, but is held at 0.21 W/(m K).", "By the fitted force constants, the lowest optical mode at Γ is 59 cm⁻¹, with 62% of its kinetic energy on As and 38% on Ca; and the lowest mode of the waves that double the cell, at L, is 29 cm⁻¹, moving the atoms mostly across the wavevector, with 38% of its kinetic energy on Ca, 36% on As and 26% on Te. Under 40 cm⁻¹ the fit can be off by tens of cm⁻¹, and can hide a weak instability. A mode can be low because its atoms are heavy, so these shares needn't show which atom is held most loosely.", "A separate calculation of its harmonic spectrum, by frozen waves, found no imaginary mode at its own wavevectors.", "The remaining notes are on the crystal's structure and ground state.", "The crystal lies 107 meV per atom above another structure of this formula, one from our own calculations in space group I-42d."]}, "run_times": {"this_property": ["Drawing of randomly displaced supercells: 1 s on 4 vCPUs (AMD EPYC).", "r²SCAN+rVV10 single point, 48 runs: from 10 s (42 atoms, 4 k-points) to 93 s (70 atoms, 9 k-points) on 16 vCPUs, summing to 24 min.", "r²SCAN DFPT permittivity and Born charges with their ground state (14 atoms, 3×3×3 k-mesh, further k-points of its own for the field's response): 16 s on 16 vCPUs (Intel Xeon).", "phono3py and FourPhonon, phonon Boltzmann transport with three-phonon scattering and randomly sampled four-phonon processes, after a fit of force constants to given forces (14 atoms, 729 three-phonon q-points): 1.9 min on 16 vCPUs (AMD EPYC).", "Together these used 6.9 vCPU-hours."]}}